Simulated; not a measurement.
{"formula": "RbPdH2F8", "space_group": "P-1", "property": "magnetic ground state among collinear orders", "method": {"name": "r²SCAN", "program": "dft", "known_error": "On insulators without a U in our tests, it told rightly whether a magnet has a net moment or is an antiferromagnet in 124 of 135, missed measured ordered moments by 0.4 μB on average, and gave an order to 9 of 22 that really have none. Its competing phases and elements may have used any of our builds. Put on one zero, their energies agreed within 0.13 meV per atom in nine of ten, but about one magnetic run in fifty ended in another state."}, "notes": ["The moments are spins alone, and a site's is that within a sphere whose radius is about 0.4 of its atom's shortest bond.", "A label such as F1 counts that element's sites, in the structure's order."], "caution": "Some of these results are doubtful; see the notes after them.", "structure": {"cell": {"a": 4.836, "b": 5.056, "c": 7.913, "alpha": 94.02, "beta": 99.7, "gamma": 112.72}, "sites": [["Rb", "1a", 0, 0, 0], ["Pd", "1b", 0, 0, 0.5], ["H", "2i", 0.3038, 0.5219, 0.7956], ["F", "2i", 0.228, 0.2381, 0.3591], ["F", "2i", 0.2166, 0.7683, 0.4876], ["F", "2i", 0.2849, 0.2309, 0.7066], ["F", "2i", 0.3264, 0.6668, 0.8877]], "relaxed_in": "r²SCAN", "starting_structure": "a calculated one from the Alexandria database"}, "values": {"magnetic_order": "ferromagnetic", "kind_of_order_is_decided_in_this_method": false, "net_moment_μB_per_formula_unit": 1.0, "magnetisation_T": 0.067, "site_moments_μB": {"Pd": 0.37, "F1": 0.1, "F2": 0.16}, "list_of_orders": [{"order": "parallel spins", "energy_meV_per_magnetic_atom": 0}, {"order": "spins opposed in none of the Pd–Pd pairs at 4.84 Å, none at 5.06 Å and all at 7.91 Å", "energy_meV_per_magnetic_atom": 0.0}, {"order": "spins opposed in none of the Pd–Pd pairs at 4.84 Å, all at 5.06 Å and all at 7.91 Å", "energy_meV_per_magnetic_atom": 1.1}, {"order": "spins opposed in none of the Pd–Pd pairs at 4.84 Å, all at 5.06 Å and none at 7.91 Å", "energy_meV_per_magnetic_atom": 1.1}, {"order": "spins opposed in all of the Pd–Pd pairs at 4.84 Å, none at 5.06 Å and none at 7.91 Å", "energy_meV_per_magnetic_atom": 3.5}]}, "ground_state": {"method": "r²SCAN", "program": "dft", "energy_above_hull_meV_per_atom": 31}, "notes_on_the_results": {"notes": ["By their coarse meshes of k-points, the list's energies can be several meV off.", "The magnetic order is undecided, since the lowest states are too close to rank with confidence. One of them has opposed spins and no net moment, and the values are for another.", "This is the lowest state found from ten collinear starts. The list's distances and energies, per Pd, are from rougher runs with fewer k-points, on the structure relaxed from parallel spins. With the full k-points, and relaxed only where that promised a gain, the best other state lies within 0.1 meV per Pd of it. In the rougher runs, an opposed order at +1.1 meV per Pd has a gap in r²SCAN that is 0.10 eV wider than parallel spins'. The list leaves out further states, from +3.5 up.", "Without a U, the gap in r²SCAN of a compound with moments on an open d shell can be several times too narrow."]}}